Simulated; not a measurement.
{"formula": "Nb4AlC3", "space_group": "P6_3/mmc", "property": "relaxed structure and ground state", "method": {"name": "BLYP", "program": "dft", "in_general": "The crystal is relaxed with density functional theory in a plane-wave PAW code, using BLYP, a GGA functional, with spin. DFT starts from a learned potential's guess (PET-MAD or PET-OMat) where that lies near the starting structure, and from the starting structure too where the guess goes far. A few collinear magnetic orders are tried wherever a moment survives, and the relaxation keeps the starting symmetry unless such an order lowers it. All this is at 0 K, for perfectly ordered crystals, without zero-point energy, spin–orbit coupling, a Hubbard U or long-range dispersion forces."}, "values": {"volume_Å3_per_atom": 13.49, "density_g_per_cm3": 6.69, "formation_energy_eV_per_atom": -0.519, "band_gap_eV": 0.0, "magnetic_order": "none"}, "structure": {"cell": {"a": 3.192, "c": 24.47}, "sites": [["Nb", "4e", 0, 0, 0.1573], ["Nb", "4f", "1/3", "2/3", 0.0553], ["Al", "2c", "1/3", "2/3", 0.25], ["C", "2a", 0, 0, 0], ["C", "4f", "1/3", "2/3", 0.6088]], "relaxed_in": "BLYP", "starting_structure": "a calculated one from the Materials Project", "before_relaxation": {"space_group": "P6_3/mmc", "cell": {"a": 3.16, "c": 24.365}, "sites": [["Nb", "4e", 0, 0, 0.1572], ["Nb", "4f", "1/3", "2/3", 0.0552], ["Al", "2c", "1/3", "2/3", 0.25], ["C", "2a", 0, 0, 0], ["C", "4f", "1/3", "2/3", 0.6087]]}}, "notes_on_the_results": {"notes": ["Relaxed Nb₄AlC₃: space group P6_3/mmc, 16 atoms in the primitive cell, 13.49 Å³ per atom, 6.69 g/cm³", "Neighbours: Nb1 has 3 C at 2.19 Å, 3 Al at 2.92 Å and 9 Nb (3 at 3.10 and 6 at 3.19 Å). Nb2 has 6 C (3 at 2.26 and 3 at 2.29 Å) and 12 Nb (3 at 3.10, 6 at 3.19 and 3 at 3.28 Å) [NbC₆ octahedron]. Al has 6 Nb at 2.92 Å and 6 Al at 3.19 Å [anticuboctahedron]. C1 has 6 Nb at 2.29 Å. C2 has 6 Nb (3 at 2.19 and 3 at 2.26 Å).", "Formation energy: −0.519 eV per atom, from bcc Nb (space group Im-3m), fcc Al (space group Fm-3m) and graphite (space group P6_3/mmc).", "Magnetism: no moments. No lower state came from starting with parallel spins.", "Band gap (BLYP): none, so it is a metal. The density of states at the Fermi level, averaged over about 0.1 eV, is 0.30 per eV per atom."]}, "run_times": {"this_calculation": ["BLYP single point, 5 runs (16 atoms): from 6 s (49 k-points, spin-polarised) to 11 s (242 k-points, spin-polarised, light settings) on 4 vCPUs (AMD EPYC), summing to 45 s.", "BLYP relaxation (16 atoms, 288 k-points, 6 steps): 24 s on 16 vCPUs (AMD EPYC).", "BLYP single point with band energies (16 atoms, 288 k-points, bands at 116 k-points): 9 s on 16 vCPUs (AMD EPYC).", "Together these used 12 vCPU-minutes."]}}